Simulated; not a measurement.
{"formula": "ZrGe2O6", "space_group": "C2/c", "property": "point defect", "of": {"defect": "Al on Zr's site"}, "method": {"name": "HSE06 supercell at one k-point, with the atoms held where r²SCAN left them after a search in PBEsol, and corrected for its size", "program": "VASP 6.6.1, with our DFT code for the band gap and the permittivities, and pydefect 0.10.1 for the correction"}, "notes": ["Charges from +1 to −1 were calculated, in a supercell of 72 atoms whose images lie 10.2 Å apart. There, at one mean-value k-point, away from Γ, VASP relaxed eleven defect structures with PBEsol, and then, with r²SCAN, the best at each charge that the defect held. A relaxation stops, often at its first step in the second functional, once it is predicted to gain under 4 meV more in the first or 8 meV in the second, and that gain is counted. One that runs out of steps may have up to 50 meV left. The size correction (after Kumagai and Oba) uses a static permittivity of 7.7 to 9.5 by axis.", "This Al has no valence electron left to give once the defect's charge is −1, so at +1 the further holes are on the host's atoms. Only the nearest neighbours are listed, so longer bonds may be left out.", "The remaining notes are on the crystal's structure and ground state.", "The gap in r²SCAN is typically 20 to 30% too narrow, by our tests."], "caution": "Some of these results are doubtful; see the notes after them.", "values": {"host_band_gap_eV": 6.05, "stable_charges": [1, 0, -1], "transition_levels": [{"charges": "+1/0", "above_valence_band_eV": 1.31, "below_conduction_band_eV": 4.74}, {"charges": "0/-1", "above_valence_band_eV": 1.48, "below_conduction_band_eV": 4.57}]}, "structure": {"cell": {"a": 10.239, "b": 9.358, "c": 5.659, "beta": 109.38}, "sites": [["Zr", "4e", 0, 0.1094, 0.25], ["Ge", "8f", 0.2014, 0.4182, 0.2507], ["O", "8f", 0.1159, 0.0618, 0.6303], ["O", "8f", 0.1339, 0.492, 0.9538], ["O", "8f", 0.1455, 0.2426, 0.23]], "relaxed_in": "r²SCAN", "starting_structure": "a calculated one from the Alexandria database"}, "ground_state": {"method": "r²SCAN", "program": "our DFT code", "energy_above_hull_meV_per_atom": 69, "magnetic_order": "none"}, "notes_on_the_results": {"notes": ["VASP then ran HSE06 on three of the defect's structures and on the perfect cell, with the atoms held. Those are the states that were stable in r²SCAN or might become so, and the hybrid hasn't tested any other charge. The valence-band top is the perfect cell's highest level, moved by r²SCAN's step from its k-point to the true top, and the gap of 6.1 eV is HSE06's by our DFT code.", "As the Fermi level rises through the gap, the defect's charge goes from +1 to 0, then −1. (+1/0) lies 1.31 eV above the valence-band top and 4.74 eV below the conduction-band bottom. (0/−1) lies 1.48 eV above the valence-band top and 4.57 eV below the conduction-band bottom.", "Counting from the valence-band top, the study from r²SCAN's energies, in the same gap, has (+1/0) at 1.06 eV; (0/−1) at 1.61 eV.", "At a charge of −1, it has 6 O at 1.84 to 2.07 Å, where Zr had 6 O at 1.97 to 2.23 Å. At a charge of 0, with one unpaired electron and 93% of the atoms' spin on two O, it has 6 O at 1.88 to 1.95 Å, where Zr had 6 O at 1.97 to 2.23 Å. At a charge of +1, it has 6 O at 1.86 to 2.03 Å, where Zr had 6 O at 1.97 to 2.23 Å, and lies 0.3 Å off the site, and 2 O atoms have moved 0.9 Å off their sites, and two O have formed a bond of 1.54 Å.", "At a charge of +1, HSE06 leaves a force of 1.2 eV/Å, net of any in the perfect cell, on an atom, so that state might gain up to some tenths of an eV by relaxing.", "The charge 0 is stable by only 0.08 eV, which is within this method's error, so it may not be stable at all. HSE06 often makes so wide a gap too narrow, by a few tenths of an eV or, in the widest, by over 2 eV, so levels may lie further from one edge or both than is given, and one just inside the true gap may be missed."], "on_the_method": {"known_error": "Only two deep acceptors' levels were checked, which were 0.06 and 0.13 eV deeper than measured."}}, "run_times": {"this_property": ["Our DFT code, r²SCAN single point (18 atoms, 36 k-points): 9 s on 4 vCPUs (AMD EPYC).", "Our DFT code, HSE06 single point with band energies (18 atoms, 24 k-points, bands at 1 k-point): 59 s on 16 vCPUs (AMD EPYC).", "Our DFT code, r²SCAN single point with band energies (18 atoms, 75 k-points, bands at 4 k-points): 16 s on 4 vCPUs (AMD EPYC).", "Our DFT code, r²SCAN DFPT Γ-point phonons, permittivity and Born charges with their ground state (18 atoms, 36 k-points, further k-points of its own for the field's response): 51 s on 16 vCPUs (AMD EPYC).", "pydefect, finite-size charge corrections, 12 runs: 2 to 3 s each on 4 vCPUs (AMD EPYC), summing to 33 s.", "Its runs, timed or not, include those on the perfect crystal, and the semilocal search for the defect's structures."]}}